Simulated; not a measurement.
{"material": "amorphous Al₇₃Zr₁₀Si₉Li₈ oxide", "nominal_atomic_percent": {"Al": 29.03, "Li": 3.18, "O": 60.24, "Si": 3.58, "Zr": 3.98}, "how_its_cells_were_made": "The learned potential PET-MAD-S 1.6 cooled 6 melts of about 101 atoms (starting temperature 3400 to 4000 K) at 92 to 110 K/ps, with its pressure corrected to DFT's, to 45% of their starting temperature, and then to 300 K in a few ps. VASP, in r²SCAN+rVV10 without spin, then relaxed each glass's atoms and volume at 0 K. Springs kept the hot anions from pairing. So fast a quench leaves more disorder than a real glass has, and the composition may really crystallise or unmix.", "cell": "Number 4 of 6. One cell's values scatter about the glass's.", "atoms_in_the_cell": {"Al": 30, "Li": 4, "O": 61, "Si": 3, "Zr": 4}, "structure": {"method": "A learned potential's quench, last relaxed in r²SCAN+rVV10 by our DFT code.", "cubic_cell_side_angstrom": 10.404, "positions_angstrom": {"Al": [[6.48, 0.19, 6.13], [5.89, 7.2, 6.19], [5.24, 0.38, 3.31], [0.17, 2.36, 8.02], [3.94, 0.17, 7.79], [9.76, 8.75, 9.89], [8.48, 1.79, 10.36], [1.17, 1.44, 0.49], [2.35, 1.31, 3.19], [6.89, 9.95, 1.07], [6.92, 4.41, 1.43], [9.22, 7.31, 5.59], [3.12, 1.75, 5.82], [5.2, 3.22, 3.92], [7.35, 3.25, 6.21], [4.85, 3.96, 6.99], [9.65, 0.07, 2.28], [3.32, 9.15, 4.86], [7.73, 7.12, 0.47], [4.53, 7.84, 8.91], [3.06, 3.57, 1.77], [6.7, 5.55, 3.86], [0.31, 9.35, 4.63], [4.12, 10.08, 0.35], [9.45, 4.12, 3.22], [3.46, 6.29, 6.08], [3.12, 2.48, 9.08], [7.89, 1.23, 3.89], [6.82, 9.39, 8.69], [2.91, 5.16, 9.34]], "Li": [[6.02, 1.69, 9.0], [7.86, 3.89, 8.8], [6.9, 8.32, 3.49], [10.37, 1.84, 4.98]], "O": [[7.22, 8.32, 1.62], [6.26, 9.84, 4.52], [10.24, 7.63, 4.17], [7.4, 0.38, 9.95], [5.56, 4.42, 2.58], [5.05, 5.64, 6.49], [1.79, 1.78, 4.76], [8.64, 4.3, 6.67], [8.02, 5.06, 2.76], [7.84, 9.87, 7.2], [3.53, 4.0, 8.11], [7.9, 0.45, 2.21], [4.02, 0.15, 5.89], [10.24, 4.87, 4.65], [1.0, 10.27, 3.05], [3.44, 3.66, 0.07], [9.07, 2.46, 8.86], [9.21, 6.15, 0.34], [1.72, 2.36, 1.86], [0.25, 4.74, 2.08], [5.43, 9.05, 9.89], [1.09, 6.93, 1.52], [1.36, 2.2, 9.36], [1.25, 5.15, 9.96], [0.72, 3.72, 7.02], [3.71, 8.36, 1.18], [5.71, 0.21, 7.72], [9.87, 8.84, 6.37], [2.61, 6.48, 7.62], [9.89, 1.29, 0.92], [4.15, 1.05, 9.53], [6.31, 3.27, 7.65], [7.46, 3.14, 0.44], [4.06, 6.42, 9.84], [9.28, 10.34, 4.17], [10.06, 10.02, 8.71], [8.09, 8.23, 9.5], [6.43, 5.91, 0.62], [7.48, 1.58, 5.69], [4.35, 3.0, 5.57], [1.75, 9.15, 5.71], [6.52, 4.14, 4.91], [7.47, 6.94, 5.28], [2.45, 7.91, 3.55], [3.53, 10.31, 3.46], [10.09, 9.13, 1.16], [10.25, 6.36, 6.71], [4.28, 7.81, 5.6], [0.72, 7.8, 9.36], [3.79, 2.54, 3.02], [6.19, 1.82, 3.55], [9.09, 2.53, 3.67], [5.64, 6.86, 3.36], [3.05, 5.31, 2.23], [2.48, 5.48, 4.97], [2.31, 0.05, 0.64], [5.31, 0.13, 1.58], [2.86, 1.57, 7.52], [5.96, 7.88, 7.78], [10.13, 1.13, 6.73], [3.25, 8.98, 8.3]], "Si": [[0.31, 5.73, 0.71], [9.43, 10.19, 7.25], [10.15, 4.76, 6.32]], "Zr": [[1.4, 8.04, 7.6], [1.38, 6.12, 3.53], [4.6, 6.52, 1.65], [1.8, 8.78, 1.78]]}}, "density": {"method": "The volume that VASP's r²SCAN+rVV10 gave after the learned potential's quench.", "known_error": "It was 4% from the measured density (root mean square) in 45 oxide glasses and dense films.", "g_per_cm3": 3.34}, "thermal_conductivity": {"method": "Calculated by the harmonic theory of Allen and Feldman, in r²SCAN+rVV10 without spin, by our plane-wave PAW DFT code. That relaxed the cell's atoms again at its volume, to 0.003 eV/Å, and found its force constants by perturbation theory, at 500 eV and Γ. They were interpolated to 4×4×4 wavevectors, with the long-ranged forces of the Born charges. A mode's diffusivity sums its couplings to the others by the heat flux, and we gave that sum's delta function a Gaussian's standard deviation of 1.4 meV, which is four spacings of the lower half of the modes. The modes have Bose–Einstein statistics, and the structure is frozen at every temperature. Anharmonicity, the long free paths of sound waves, any electrons' heat and a film's interfaces are left out.", "known_error": "It usually reads low, and it failed its check on films. For about 55 bulk oxide glasses at room temperature, it gave a median 0.8 of the measured value, and 0.65 to 1.1 for eight in ten. About a quarter of those were measured as diffusivities, which we multiplied by our own heat capacities. For 19 oxide and nitride films the median was 0.8 too, but that range was 0.5 to 1.6, and it predicted the changes between one laboratory's films no better than assuming none. In–Zn and In–Ga–Zn oxides read 0.45 to 0.75, and no oxide of Hf or Zr could be checked. Other temperatures are nearly unchecked, and the cold values can be much lower still, as Si₃N₄'s was at 100 K.", "at_300_k_w_per_m_k": 1.29, "along_x_y_and_z_at_300_k_w_per_m_k": [1.23, 1.29, 1.34], "by_temperature_w_per_m_k": {"100 K": 0.508, "150 K": 0.789, "200 K": 1.01, "250 K": 1.17, "300 K": 1.29, "400 K": 1.44, "500 K": 1.53, "600 K": 1.59}}, "dielectric_response": {"method": "Perturbation theory in r²SCAN+rVV10 by our DFT code, on a shifted 2×2×2 mesh, with the ions' part from the harmonic modes at Γ. One soft mode can dominate that part in a cell.", "known_error": "These weren't themselves checked against measurements. In 356 oxide cells both constants were a median 2% above those of a method in VASP, whose static constant erred by about 25% against measured oxides. That one was 1.6 to 1.8 times too high for five of nine films with much La or Zr, and only 0.4 to 0.6 of the four highest measured constants, those of Nb₂O₅, SrTa₂O₆, LaLuO₃ and a bismuth borate.", "electronic_dielectric_constant": 2.97, "static_dielectric_constant": 9.9, "mean_born_charges_e": {"Al": 2.79, "Li": 1.1, "O": -1.89, "Si": 3.27, "Zr": 4.44}}, "run_times": ["r²SCAN+rVV10 relaxation, perturbation theory with a field and Allen–Feldman sums in our DFT code (102 atoms): 398 s on 16 vCPUs (AMD EPYC)."]}